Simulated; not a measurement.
{"formula": "FeSO4", "space_group": "Pnma", "property": "relaxed structure and ground state", "method": {"name": "B3LYP", "program": "dft", "in_general": "The crystal is relaxed with density functional theory in a plane-wave PAW code, using B3LYP, a hybrid functional that was fitted to molecules, with a fifth of exact exchange, with spin. DFT starts from a learned potential's guess (PET-MAD or PET-OMat) where that lies near the starting structure, and from the starting structure too where the guess goes far. A few collinear magnetic orders are tried wherever a moment survives, and the relaxation keeps the starting symmetry unless such an order lowers it. All this is at 0 K, for perfectly ordered crystals, without zero-point energy, spin–orbit coupling, a Hubbard U or long-range dispersion forces. Here r²SCAN relaxes each crystal first and searches its magnetic orders. B3LYP then relaxes it again on a coarser k-mesh, and its energy is corrected to the usual mesh by the change that r²SCAN shows between the two. In HSE06, where we tested it, that leaves an error of about 2 meV per atom in an insulator, and up to 20 in a metal. Where both functionals give a crystal no moments and a gap of over 0.15 eV, and r²SCAN shows that the coarser mesh displaces its structure, that is corrected in the same way."}, "structure": {"cell": {"a": 8.786, "b": 6.942, "c": 4.878}, "sites": [["Fe", "4a", 0, 0, 0], ["S", "4c", 0.1758, 0.25, 0.4695], ["O", "4c", 0.117, 0.25, 0.754], ["O", "4c", 0.346, 0.25, 0.467], ["O", "8d", 0.1242, 0.0746, 0.3282]], "relaxed_in": "B3LYP", "starting_structure": "a measured one from the Crystallography Open Database", "before_relaxation": {"space_group": "Pnma", "cell": {"a": 8.704, "b": 6.801, "c": 4.787}, "sites": [["Fe", "4a", 0, 0, 0], ["S", "4c", 0.1782, 0.25, 0.4766], ["O", "4c", 0.1222, 0.25, 0.7681], ["O", "4c", 0.3496, 0.25, 0.4686], ["O", "8d", 0.1259, 0.0708, 0.3377]]}}, "values": {"volume_Å3_per_atom": 12.4, "density_g_per_cm3": 3.39, "formation_energy_eV_per_atom": -1.53, "band_gap_eV": 3.94, "least_direct_gap_eV": 3.94, "magnetic_order": "antiferromagnetic", "net_spin_moment_μB_per_formula_unit": 0.0, "largest_atomic_spin_moment_μB": 3.42}, "measured": ["Measured at an unlisted temperature: a = 8.704 Å, b = 6.801 Å and c = 4.787 Å (Weil, Acta Crystallographica E, 2007; COD 2216658). The relaxed volume is 5.0% larger. In the measured cell, the relaxed fractional coordinates put every atom within 0.09 Å of its measured place."], "notes_on_the_results": {"notes": ["Relaxed FeSO₄: space group Pnma, 24 atoms in the primitive cell, 12.40 Å³ per atom, 3.39 g/cm³", "Neighbours: Fe has 6 O (2 at 2.01, 2 at 2.21 and 2 at 2.35 Å) [FeO₆ octahedron, uneven bonds, angles 74 to 106°]. S has 4 O (2 at 1.47, 1 at 1.48 and 1 at 1.50 Å). O1 has 1 S at 1.48 Å and 2 Fe at 2.35 Å. O2 has 1 S at 1.50 Å and 2 Fe at 2.21 Å. O3 has 1 S at 1.47 Å and 1 Fe at 2.01 Å (S–O–Fe 139°). The shortest Fe–Fe distance is 3.47 Å.", "Formation energy: −1.530 eV per atom, from ferromagnetic bcc Fe (space group Im-3m), orthorhombic S₈ (space group Fddd) and O₂ molecules.", "Magnetism: antiferromagnetic, with no net moment. Spins are parallel out to 3.47 Å, and opposed in all of the Fe–Fe pairs at 4.88 Å and in half at 5.02 Å. The spins form (001) layers 2.4 Å apart, two up and two down. The moments within atomic spheres, whose radii are about 0.4 of each atom's shortest bond and so grow with it, are Fe ±3.42, O1 ±0.03, O2 ±0.04, O3 ±0.03 μB. r²SCAN searched the magnetic orders from 16 collinear starts, and its best with opposed spins was then relaxed in B3LYP, as were parallel spins. In B3LYP it lies 4.6 meV per Fe below them. In r²SCAN itself, the best order with opposed spins lies 7.7 meV per Fe below parallel spins.", "r²SCAN had relaxed the crystal to 11.81 Å³ per atom.", "Band gap (B3LYP): 3.94 eV, direct. That is in the zone of the magnetic cell, which is twice as large as the crystal's primitive cell and folds its bands. On this structure r²SCAN's gap is 1.15 eV, and direct."]}, "run_times": {"this_calculation": ["r²SCAN single point, 14 runs: from 5 s (24 atoms, 24 k-points, light settings) to 54 s (24 atoms, 144 k-points, spin-polarised) on 4 vCPUs, summing to 4.8 min.", "r²SCAN single point, 12 runs (spin-polarised): from 4 s (24 atoms, 24 k-points, light settings) to 55 s (48 atoms, 72 k-points) on 16 vCPUs, summing to 3.2 min.", "r²SCAN relaxation (24 atoms, 36 k-points, spin-polarised, 7 steps): 11 s on 16 vCPUs (AMD EPYC).", "B3LYP single point, 2 runs (48 atoms, spin-polarised): 91 s (12 k-points) and 3.3 min (3×3×3 k-mesh) on 32 vCPUs (AMD EPYC).", "B3LYP single point (24 atoms, 24 k-points, spin-polarised): 65 s on 16 vCPUs (AMD EPYC).", "PBEsol+U single point, 4 runs (spin-polarised): from 8 s (24 atoms, 12 k-points) to 18 s (48 atoms, 8 k-points) on 4 vCPUs, summing to 51 s.", "PBEsol+U search for the lowest filling of the orbitals (48 atoms, 8 k-points, spin-polarised, light settings): 74 s on 16 vCPUs (AMD EPYC).", "PBEsol+U search for the lowest filling of the orbitals (24 atoms, 12 k-points, spin-polarised, light settings): 65 s on 4 vCPUs (Intel Xeon 6975P-C).", "B3LYP single point (48 atoms, 12 k-points, spin-polarised): 11 min on 32 vCPUs (AMD EPYC).", "B3LYP single point (24 atoms, 24 k-points, spin-polarised): 2.3 min on 16 vCPUs (AMD EPYC).", "B3LYP relaxation (48 atoms, 12 k-points, spin-polarised, 7 steps): 3.9 min on 32 vCPUs (AMD EPYC).", "B3LYP relaxation (24 atoms, 24 k-points, spin-polarised, 9 steps): 2.7 min on 16 vCPUs (AMD EPYC).", "r²SCAN single point with band energies, 2 runs (48 atoms, 72 k-points, spin-polarised): 58 s (bands at 4 k-points) and 2.0 min (bands at 42 k-points) on 16 vCPUs.", "Together these used 15 vCPU-hours."]}}